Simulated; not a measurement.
{"formula": "KBrCl3", "space_group": "P1", "property": "band gap", "method": {"name": "HSE06, without phonons or spin–orbit coupling, but for the values that name the coupling", "program": "dft", "known_error": "In our tests on 150 semiconductors to which it gave 1 to 4 eV, HSE06 missed the measured gap by 0.3 eV on average, and was up to about 1 eV too narrow in ionic ones."}, "notes": ["In our tests on 16 gaps under 4 eV, HSE06 with the coupling was 0.2 eV narrower than measured on average, and it can be 1 eV narrower in an ionic crystal.", "Coordinates of k are in the reciprocal axes of the conventional cell."], "structure": {"cell": {"a": 5.246, "b": 6.931, "c": 8.326, "alpha": 97.97, "beta": 90.19, "gamma": 100.09}, "sites": [["K", "1a", 0, 0, 0], ["K", "1a", 0.4759, 0.6451, 0.4805], ["Br", "1a", 0.4095, 0.1243, 0.3251], ["Br", "1a", 0.7588, 0.2829, 0.7333], ["Cl", "1a", 0.005, 0.8799, 0.3607], ["Cl", "1a", 0.2345, 0.6331, 0.1217], ["Cl", "1a", 0.4425, 0.476, 0.9551], ["Cl", "1a", 0.5039, -0.0321, 0.7869], ["Cl", "1a", 0.7858, 0.3343, 0.2754], ["Cl", "1a", 0.9763, 0.6008, 0.6947]], "relaxed_in": "r²SCAN+rVV10", "starting_structure": "a calculated one from the Open Quantum Materials Database"}, "values": {"band_gap_eV": 3.6, "gap_type": "indirect, but nearly direct", "valence_top_at": "zone-boundary point k = (0.5, 0, 0)", "conduction_bottom_at": "zone-boundary point k = (0, 0.5, 0)", "least_direct_gap_eV": 3.63, "least_direct_gap_at": "zone-boundary point k = (0.5, 0, 0)", "band_gap_with_spin_orbit_eV": 3.53}, "ground_state": {"method": "r²SCAN+rVV10", "program": "dft", "energy_above_hull_meV_per_atom": 25, "band_gap_eV": 2.62, "magnetic_order": "none"}, "notes_on_the_results": {"notes": ["The gap with spin–orbit coupling is HSE06's, less the 0.07 eV that the coupling takes from the gap in r²SCAN on this structure."]}, "run_times": {"this_property": ["HSE06 single point with band energies (10 atoms, 40 k-points, bands at 6 k-points): 13 s on 16 vCPUs (AMD EPYC).", "r²SCAN single point (10 atoms, 36 k-points): 13 s on 4 vCPUs (Intel Xeon).", "r²SCAN single point (10 atoms, 140 k-points): 7 s on 16 vCPUs (AMD EPYC).", "r²SCAN single point with band energies (10 atoms, 36 k-points, bands at 130 k-points): 6 s on 16 vCPUs (AMD EPYC).", "r²SCAN single point with band energies (10 atoms, 36 k-points, bands at 52 k-points): 38 s on 4 vCPUs (Intel Xeon).", "r²SCAN+SOC single point with band energies (10 atoms, 36 k-points, with a search for the band edges over many further k-points): 22 s on 16 vCPUs (AMD EPYC).", "Together these used 16 vCPU-minutes.", "Of these, the runs added for a study of the band edges with spin–orbit coupling (methods run: r²SCAN, r²SCAN+SOC) used 13 vCPU-minutes.", "A calculation may also rest on runs that weren't added for it."]}}